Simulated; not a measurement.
{"formula": "FeSb", "space_group": "Pmma", "property": "magnetic ground state among collinear orders", "method": {"name": "r²SCAN+rVV10", "program": "dft", "known_error": "On metals of V to Ni other than oxides and halides in our tests, it told rightly whether a magnet has a net moment or is an antiferromagnet in 82 of 96, made strong magnets' net moments 14% too large on average, and gave moments to 13 of 22 that have no magnetic order. Its competing phases and elements may have used any of our builds. Put on one zero, their energies agreed within 0.13 meV per atom in nine of ten, but about one magnetic run in fifty ended in another state."}, "notes": ["The moments are spins alone, and a site's is that within a sphere whose radius is about 0.4 of its atom's shortest bond.", "A label such as Fe1 counts that element's sites, in the structure's order.", "The values with spin–orbit coupling rest on a further run, with no atom moved and the spins started along c. All the others leave it out.", "Moments that are too large can reverse the polarisation's sign, as they do in iron.", "r²SCAN puts the magnetic metals Cr, Fe and Co too low in energy beside many of their compounds, so one that has been made can seem unstable, most of all where that element is among its competing phases.", "In our tests, without rVV10, r²SCAN made most magnetic metals' net moments too large, a few by over half. A weak moment can be several times too large, and even a large one may not be real."], "caution": "Some of these results are doubtful; see the notes after them.", "structure": {"cell": {"a": 5.145, "b": 4.124, "c": 7.403}, "sites": [["Fe", "2a", 0, 0, 0], ["Fe", "2f", 0.25, 0.5, 0.0988], ["Sb", "2e", 0.25, 0, 0.3302], ["Sb", "2f", 0.25, 0.5, 0.7567]], "relaxed_in": "r²SCAN+rVV10", "starting_structure": "a calculated one from the Open Quantum Materials Database"}, "values": {"magnetic_order": "ferromagnetic", "kind_of_order_is_decided_in_this_method": false, "net_moment_μB_per_formula_unit": 2.65, "magnetisation_T": 0.79, "site_moments_μB": {"Fe1": 2.89, "Fe2": 2.59, "Sb1": -0.04}, "spin_polarisation_at_fermi_level_percent": -14, "with_spin_orbit": {"sizes_of_spin_moments_μB": {"Fe": {"from": 2.59, "to": 2.89}}, "net_spin_moment_μB_per_formula_unit": 2.65}, "without_it_on_the_same_k_points": {"sizes_of_spin_moments_μB": {"Fe": {"from": 2.59, "to": 2.89}}, "net_spin_moment_μB_per_formula_unit": 2.64}, "list_of_orders": [{"order": "parallel spins", "energy_meV_per_magnetic_atom": 0}, {"order": "spins opposed in none of the Fe1–Fe2 pairs at 2.54 Å, none of the Fe2–Fe2 pairs at 2.96 Å and all at 6.49 Å", "energy_meV_per_magnetic_atom": 1.6}, {"order": "spins opposed in 1/4 of the Fe1–Fe2 pairs at 2.54 Å, half of the Fe2–Fe2 pairs at 2.96 Å and half at 6.49 Å", "energy_meV_per_magnetic_atom": 158}, {"order": "spins opposed in all of the Fe1–Fe2 pairs at 2.54 Å, none of the Fe2–Fe2 pairs at 2.96 Å and none at 6.49 Å", "energy_meV_per_magnetic_atom": 347}]}, "ground_state": {"method": "r²SCAN+rVV10", "program": "dft", "energy_above_hull_meV_per_atom": 95}, "notes_on_the_results": {"notes": ["By their coarse meshes of k-points, the list's energies can be several meV off.", "The polarisation is averaged over about 0.1 eV, and is negative since it favours the minority spin.", "Another structure of this formula, one from the Materials Project in space group P6_3/mmc, lies 20 meV per atom below the crystal.", "The magnetic order is undecided, since the lowest states are too close to rank with confidence. One of them has opposed spins and no net moment, and the values are for another.", "This is the lowest state found from 20 collinear starts. The list's distances and energies, per Fe, are from rougher runs with fewer k-points, on the structure relaxed from parallel spins. With the two compared states relaxed and with the full k-points, the best other state lies 0.1 meV per Fe higher. The list leaves out further states, from +163 up."]}}